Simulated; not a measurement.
{"formula": "Eu3Mn2AmO8", "space_group": "Amm2", "property": "Mössbauer parameters", "of": {"nucleus": "151Eu"}, "method": {"name": "r²SCAN", "program": "dft", "known_error": "In our tests its isomer shifts missed 26 measured ones by 1.3 mm/s on average, of a range of 14."}, "notes": ["The parameters are for atoms at rest. Velocities are for the γ ray of 21.54 keV. They are calculated without the U, on the structure and in the magnetic order that r²SCAN+U gave. The coupling is eQVzz, for the ground level's tabulated quadrupole moment Q of +903 mb (Stone, IAEA, INDC(NDS)-0833, 2021). A site's number counts its element's sites in the structure's order.", "The isomer shift is against EuF₃, from the density at the nucleus by a straight line that is fitted to the measured shifts of 26 sites. It spreads the shifts of Eu(II) about half as widely again as they are measured. For Eu(III) it has held only in oxides and a fluoride. Beside Cl and Br, r²SCAN left that ion partly divalent, and its shift 4 mm/s too low. We haven't compared this nucleus's calculated couplings with measured ones.", "Spin–orbit coupling is left out, which can move the gradients at and beside Eu and Am. In our tests it moved some heavy elements' by next to nothing, and Bi's in Bi₂Se₃ by over half.", "The gradients are those of the magnetic state, whose order, uneven filling of the orbitals or slight distortion can give a site a gradient or an asymmetry that the structure's symmetry forbids.", "In a metal, Eu that is really trivalent or of intermediate valence can come out too nearly divalent, with a shift that is several mm/s too low.", "The remaining notes are on the crystal's structure and ground state.", "Nearly all the compounds of Am from which the hull is built are copies of like elements' compounds, so a missing competing phase is likelier than usual.", "r²SCAN can make the volume of a compound of divalent Eu 5% too small. It also binds trivalent Eu too weakly, by about 0.6 eV for each Eu atom beyond its usual error, in our test against measurement.", "A partly filled 5f shell has several states in r²SCAN, and a calculation can end in one that is up to 0.1 eV per atom above the lowest, with another gap and another ranking of the magnetic orders. In our tests against measurement, r²SCAN bound trivalent americium too weakly, by about 0.8 eV for each Am atom, and tetravalent by 0.4. So it can make americium divalent where it really isn't.", "The ground state's moments on americium are the spins alone, without the orbital moments that spin–orbit coupling brings. In trivalent americium, the usual kind, the orbital moment cancels the spin, so americium may really have no moment.", "r²SCAN+U can choose the wrong magnetic order, or give one to a crystal that really has none."], "caution": "The crystal's structure or ground state is in some doubt; see the notes after the results.", "structure": {"cell": {"a": 5.379, "b": 5.38, "c": 12.541}, "sites": [["Eu", "2a", 0, 0, 0.0006], ["Eu", "2a", 0, 0, 0.2866], ["Eu", "2b", 0.5, 0, 0.5], ["Mn", "2a", 0, 0, 0.6421], ["Mn", "2b", 0.5, 0, 0.1435], ["Am", "2b", 0.5, 0, 0.7855], ["O", "2a", 0, 0, 0.4694], ["O", "2a", 0, 0, 0.8175], ["O", "2b", 0.5, 0, 0.3175], ["O", "2b", 0.5, 0, 0.9656], ["O", "8f", 0.2506, 0.2495, 0.6435]], "relaxed_in": "r²SCAN+U (U = 1.7 eV on Mn)", "starting_structure": "a guess, made by putting other elements into another crystal's structure, with its cell estimated from like compounds, by learned potentials and a fit to DFT's volumes"}, "values": {"sites": {"Eu1": {"isomer_shift_mm_per_s": -7.1, "quadrupole_coupling_mm_per_s": null}, "Eu2": {"isomer_shift_mm_per_s": -7.0, "quadrupole_coupling_mm_per_s": null}, "Eu3": {"isomer_shift_mm_per_s": -7.2, "quadrupole_coupling_mm_per_s": null}}, "mean_isomer_shift_mm_per_s": -7.1}, "ground_state": {"method": "r²SCAN+U", "program": "dft", "energy_above_hull_meV_per_atom": 30, "magnetic_order": "antiferromagnetic", "kind_of_order_is_decided_in_this_method": false}, "notes_on_the_results": {"notes": ["At Eu1 the calculation gives a quadrupole coupling eQVzz of −5.97 mm/s, from Vzz = −4.75 along c (towards a neighbouring O) and η = 0.23, with Vzz in 10²¹ V/m².", "At Eu2 the calculation gives a quadrupole coupling eQVzz of −5.58 mm/s, from Vzz = −4.44 along c (towards a neighbouring O) and η = 0.01, with Vzz in 10²¹ V/m².", "At Eu3 the calculation gives a quadrupole coupling eQVzz of −7.03 mm/s, from Vzz = −5.60 along c (towards a neighbouring O) and η = 0.20, with Vzz in 10²¹ V/m².", "No quadrupole coupling is given as a value, since the f shell isn't half full, and this calculation can't be relied on for which of its orbitals are filled.", "No hyperfine field is given, since in our tests at Eu and Gd its contact part was 3 to 8 times the whole measured field.", "The remaining notes are on the crystal's structure and ground state.", "Its Eu has a moment of about 6 μB, which marks it as trivalent, or nearly so. The real trivalent ion has no moment in its ground state, since its orbital moment, which is left out here, cancels its spin. r²SCAN+U also puts its one empty majority-spin 4f level at or just above the Fermi level, which closes any real gap or makes it far too narrow.", "The electrons with a U may settle in several states, and this is the lowest that a search found in this cell.", "r²SCAN puts europium's filled 4f states too high, which often closes a gap. In that functional the crystal's electrons nearly fill whole bands, so the real one may well be a semiconductor. r²SCAN puts the filled 5f levels of americium too high and the empty ones too low, which can close a gap.", "A further run with spin–orbit coupling ended with markedly other moments than the ground state's, which may or may not be the coupling's doing."]}, "run_times": {"this_property": ["r²SCAN single point (28 atoms, 36 k-points, spin-polarised): 13 min on 4 vCPUs (Intel Xeon).", "r²SCAN single point (28 atoms, 252 k-points, spin-polarised): 18 min on 32 vCPUs (Intel Xeon).", "r²SCAN single point, with its SCF unconverged (28 atoms, 252 k-points, spin-polarised): 21 min on 16 vCPUs (Intel Xeon).", "r²SCAN single point with electric field gradients, with its SCF unconverged, 2 runs (28 atoms, spin-polarised): 17 min (168 k-points) and 30 min (294 k-points) on 16 vCPUs (Intel Xeon).", "r²SCAN single point with electric field gradients (28 atoms, 294 k-points, spin-polarised): 16 min on 16 vCPUs (Intel Xeon).", "r²SCAN single point with electric field gradients (28 atoms, 168 k-points, spin-polarised): 10 min on 32 vCPUs (Intel Xeon).", "Together these used 38 vCPU-hours."]}}